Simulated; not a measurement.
{"formula": "Ta2FeNi", "space_group": "Amm2", "property": "orbital make-up of the electronic states", "method": {"name": "r²SCAN, with Löwdin's projections of the states", "program": "our DFT code", "known_error": "In our tests on 61 crystals, our DFT code and VASP agreed within 0.05 eV on a centre and 1 point on a share nine times in ten, but another choice of orbitals often changes a share by 10 to 60% of itself, and typically moves a centre by 0.1 eV, or by 0.3 for an early metal's d and 0.7 for a metal's p."}, "notes": ["Our DFT code projects the states on free atoms' orbitals, made orthogonal by Löwdin's method, and our own script averages over energy, so counts and shares are approximate.", "A shell's centre is the mean energy of the middle 80% of its filled states, over all its element's atoms, and its marks are the means around their 10% and 90% points. Its count includes its share of the bonds, so a formally empty shell has one too.", "Energies are from the Fermi level, and states are counted down to −12 eV, or −17 for Ta 5d. A shell may have gaps between its marks, so its centre is a mean and needn't be a level. Weight in a distant band can pull a mark far out, and the centre too.", "Densities of states are of both spins, and are converged to about 5%, except beside narrow peaks and in dips. Those at the Fermi level are averaged over about 0.1 eV, so beside a steep edge they take in its tail.", "The rest of the states lies in shells that aren't named, such as most elements' outer s, or in no orbital, as between the atoms. Most metals' empty p shells aren't projected on, so their neighbours' counts and shares take in part of that weight.", "These states are calculated without spin–orbit coupling, which would split Ta 5d.", "The remaining notes are on the crystal's structure and ground state.", "r²SCAN puts the magnetic metals Cr, Fe and Co too low in energy beside many of their compounds, so one that has been made can seem unstable, most of all where that element is among its competing phases."], "structure": {"cell": {"a": 4.026, "b": 2.972, "c": 9.496}, "sites": [["Ta", "2a", 0, 0, 0], ["Ta", "2b", 0.5, 0, 0.2884], ["Fe", "2a", 0, 0, 0.7386], ["Ni", "2b", 0.5, 0, 0.5625]], "relaxed_in": "r²SCAN", "starting_structure": "a calculated one from the Alexandria database"}, "values": {"filled_shells": {"Ta 5d": {"electrons_per_atom": 4.1, "centre_eV": -2.93, "lower_mark_eV": -5.0, "upper_mark_eV": -0.8}, "Fe 3d": {"electrons_per_atom": 6.9, "centre_eV": -2.11, "lower_mark_eV": -4.0, "upper_mark_eV": -1.0}, "Ni 3d": {"electrons_per_atom": 8.7, "centre_eV": -2.88, "lower_mark_eV": -4.3, "upper_mark_eV": -1.4}}, "states_at_the_fermi_level_per_eV_per_atom": 0.33, "mean_states_per_eV_per_atom_in_ranges_from_the_fermi_level": {"−1.5 to 0 eV": 0.92, "−0.3 to 0 eV": 0.3, "0 to 0.3 eV": 0.96, "0 to 1.5 eV": 0.95}, "shares_at_the_fermi_level_percent": {"Ta 5d": 46, "Ni 3d": 19, "Fe 3d": 18, "the rest": 17}, "states_at_the_fermi_level_per_eV_per_atom_of_its_element": {"Ta 5d": 0.31, "Fe 3d": 0.24, "Ni 3d": 0.25}}, "ground_state": {"method": "r²SCAN", "program": "our DFT code", "energy_above_hull_meV_per_atom": 124, "magnetic_order": "none"}, "notes_on_the_results": {"notes": ["Within 1.5 eV of the Fermi level the density of states, per eV and atom and averaged over about 0.1 eV, is highest (1.58) at the lower end of that range. Within 1.5 eV of the Fermi level it is lowest (0.27) at −0.05 eV."]}, "run_times": {"this_property": ["Our DFT code, r²SCAN single point with density of states (4 atoms, 1,296 k-points, 8,464-point k-mesh for the density of states): 26 s on 16 vCPUs (AMD EPYC)."]}}